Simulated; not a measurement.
{"formula": "Ni3VSb2(PO4)6", "space_group": "R3", "property": "relaxed structure and formation energy", "method": {"name": "r²SCAN+U (U = 2.4 eV on Ni and 1 eV on V)", "program": "dft", "known_error": "On oxides and halides with a U in our tests, it missed measured formation enthalpies by 0.03 eV per atom and volumes by 1% on average. Its competing phases and elements may have used any of our builds. Put on one zero, their energies agreed within 0.13 meV per atom in nine of ten, but about one magnetic run in fifty ended in another state."}, "notes": ["A learned potential took the relaxation's first steps, and DFT finished it. No distortion of lower symmetry was looked for, except any that an order of spins or orbitals brings, so the crystal may be unstable against one.", "The values with spin–orbit coupling rest on a further run, with no atom moved and the spins started along c. All the others leave it out.", "The hull is built from a list of measured and predicted phases of these elements, in the same method. Most of those were relaxed by a learned potential and then loosely by DFT, which in a few left the potential's cell as it was.", "The energies of the metals with a U, and of O₂, F₂ and Cl₂, each have a shift that is fitted to measured formation enthalpies.", "A label such as Ni1 counts that element's sites, in the structure's order.", "The formation energy is relative to Ni's fitted energy, V's fitted energy, rhombohedral Sb, black P (measured enthalpies usually start from red P or else from white P, which lies higher) and O₂'s fitted energy.", "Its gap is called direct or indirect in the zone of the magnetic cell, which is twice as large as the crystal's primitive cell and folds its bands.", "In our tests on oxides of divalent Mn or Ni, the gap in r²SCAN with a U was mostly too narrow, by up to 1.8 eV.", "r²SCAN+U can choose the wrong magnetic order, or give one to a crystal that really has none."], "structure": {"cell": {"a": 8.561, "c": 21.573}, "sites": [["Ni", "3a", 0, 0, 0], ["Ni", "3a", 0, 0, 0.1989], ["Ni", "3a", 0, 0, 0.4937], ["V", "3a", 0, 0, 0.7036], ["Sb", "3a", 0, 0, 0.3513], ["Sb", "3a", 0, 0, 0.8667], ["P", "9b", 0.0384, 0.6653, 0.7599], ["P", "9b", 0.0486, 0.3778, 0.2635], ["O", "9b", -0.0097, 0.1982, 0.5366], ["O", "9b", 0.0085, 0.1858, 0.6541], ["O", "9b", 0.0139, 0.836, 0.7539], ["O", "9b", 0.0281, 0.811, 0.035], ["O", "9b", 0.0249, 0.1871, 0.2731], ["O", "9b", 0.1344, 0.6874, 0.8203], ["O", "9b", 0.1591, 0.6619, 0.0926], ["O", "9b", 0.1681, 0.4799, 0.5962]], "relaxed_in": "r²SCAN+U (U = 2.4 eV on Ni and 1 eV on V)", "before_relaxation": {"source": "a calculated one from the Materials Project", "space_group": "R3", "cell": {"a": 8.656, "c": 21.809}, "sites": [["Ni", "3a", 0, 0, 0], ["Ni", "3a", 0, 0, 0.2001], ["Ni", "3a", 0, 0, 0.4938], ["V", "3a", 0, 0, 0.7043], ["Sb", "3a", 0, 0, 0.3519], ["Sb", "3a", 0, 0, 0.8663], ["P", "9b", 0.0412, 0.6679, 0.761], ["P", "9b", 0.048, 0.3794, 0.2643], ["O", "9b", 0.001, 0.2025, 0.5377], ["O", "9b", 0.008, 0.1859, 0.6554], ["O", "9b", 0.0079, 0.8331, 0.757], ["O", "9b", 0.0131, 0.8054, 0.0362], ["O", "9b", 0.0301, 0.1915, 0.273], ["O", "9b", 0.1353, 0.6899, 0.8216], ["O", "9b", 0.1653, 0.6764, 0.0926], ["O", "9b", 0.1673, 0.4816, 0.5977]]}}, "values": {"formation_energy_eV_per_atom": -2.044, "energy_above_hull_meV_per_atom": 122, "band_gap_eV": 0.48, "gap_is_direct": false, "least_direct_gap_eV": 0.53, "density_g_per_cm3": 3.78, "volume_Å3_per_atom": 12.68, "magnetic_order": "antiferromagnetic", "kind_of_order_is_decided_in_this_method": true, "net_moment_μB_per_formula_unit": 0.0, "formation_energy_with_spin_orbit_eV_per_atom": -2.041, "band_gap_with_spin_orbit_eV": 0.48, "dimensions_of_bonding": 3, "is_polar": true, "nearest_neighbours_Å": {"P–O": 1.48, "V–O": 1.83, "Ni–O": 1.91, "Sb–O": 2.03}, "neighbours": {"Ni1": "6 O (3 at 1.91 and 3 at 2.15 Å) [NiO₆ octahedron, uneven bonds, angles 75 to 105°]", "Ni2": "6 O (3 at 2.05 and 3 at 2.20 Å) [NiO₆ octahedron, angles 73 to 99°]", "Ni3": "6 O (3 at 1.97 and 3 at 2.08 Å) [NiO₆ octahedron, angles 76 to 100°]", "V": "6 O (3 at 1.83 and 3 at 1.89 Å) [VO₆ octahedron, angles 87 to 94°]", "Sb1": "6 O (3 at 2.18 and 3 at 2.26 Å)", "Sb2": "6 O (3 at 2.03 and 3 at 2.84 Å) [SbO₃ trigonal pyramid]", "P1 and P2": "4 O at 1.48 to 1.58 Å", "O1, O4 and O6": "1 P at 1.48 to 1.50 Å and 1 Ni at 1.91 to 2.05 Å (P–O–Ni 143 to 147°)", "O2": "1 P at 1.53 Å and 1 V at 1.89 Å (P–O–V 160°)", "O3": "1 P at 1.58 Å, 1 V at 1.83 Å (P–O–V 148°) and 1 Sb at 2.84 Å", "O5, O7 and O8": "1 P at 1.55 to 1.58 Å, 1 Ni at 2.08 to 2.20 Å and 1 Sb at 2.03 to 2.26 Å"}, "shortest_distances_of_other_pairs_Å": {"Ni–Sb": 2.88, "V–Sb": 3.52}, "lowest_mixture_of_other_formulas": [{"formula": "Ni2P2O7", "space_group": "P2_1/c", "share_of_atoms": 0.397, "formation_energy_eV_per_atom": -2.1, "structure_is_from": "the Materials Project"}, {"formula": "VSb3(PO4)6", "space_group": "R3", "share_of_atoms": 0.189, "formation_energy_eV_per_atom": -2.221, "structure_is_from": "Alexandria"}, {"formula": "Ni(VO)2(PO4)2", "space_group": "P2_1/c", "share_of_atoms": 0.167, "formation_energy_eV_per_atom": -2.372, "structure_is_from": "the Materials Project"}, {"formula": "SbPO4", "space_group": "P2_1/m", "share_of_atoms": 0.15, "formation_energy_eV_per_atom": -2.124, "structure_is_from": "the Materials Project"}, {"formula": "SbO(PO4)", "space_group": "C2/c", "share_of_atoms": 0.097, "formation_energy_eV_per_atom": -2.045, "structure_is_from": "the Materials Project"}], "energy_above_that_mixture_meV_per_atom": 122}, "notes_on_the_results": {"notes": ["Through its 6 O, each Ni shares a face with 1 Sb, and corners with 6 P. Through its 6 O, V shares a face with 1 Sb, and corners with 6 P. Through its 6 O, Sb1 shares faces with 2 Ni, and corners with 6 P. Through its 6 O, Sb2 shares faces with 1 Ni and 1 V, and corners with 6 P. Through its 4 O, each P shares corners with 3 Ni, 1 V and 2 Sb.", "No other structure of this formula was found to lie lower.", "Occupations of the d shells' natural orbitals, out of 1 for each spin, with U = 2.4 eV on Ni and 1 eV on V: Ni1, majority 1.00 × 2, 0.99 × 3 and minority 0.99 × 3, 0.13 × 2; Ni2, majority 1.00 × 3, 0.99 × 2 and minority 1.00 × 2, 0.99, 0.10 × 2; Ni3, majority 1.00 × 3, 0.99 × 2 and minority 1.00 × 2, 0.98, 0.12 × 2; V, 0.33 × 2, 0.30, 0.28 × 2 in both spins."]}, "run_times": {"relaxation_and_ground_state": ["The learned potential PET-OMat, first guess at the structure, which DFT may not use (36 atoms): 12 s on 4 vCPUs (AMD EPYC).", "r²SCAN+U single point, 22 runs (spin-polarised): from 11 s (36 atoms, 3×3×3 k-mesh, light settings) to 95 s (72 atoms, 49 k-points) on 16 vCPUs, summing to 13 min.", "r²SCAN+U single point (36 atoms, 3×3×3 k-mesh, light settings): 19 s on 4 vCPUs (Intel Xeon).", "r²SCAN+U search for the lowest filling of the orbitals (36 atoms, 9 k-points, spin-polarised, light settings): 6.2 min on 4 vCPUs (Intel Xeon).", "r²SCAN+U relaxation, 2 runs (spin-polarised): 72 s (36 atoms, 50 k-points, 10 steps) and 2.5 min (72 atoms, 25 k-points, 8 steps) on 16 vCPUs.", "r²SCAN+U single point with band energies, 3 runs (72 atoms, spin-polarised): from 37 s (16 k-points, bands at 8 k-points) to 2.8 min (49 k-points, bands at 51 k-points) on 16 vCPUs, summing to 5.3 min.", "r²SCAN+U+SOC single point with band energies (72 atoms, 16 k-points, bands at 8 k-points): 1.8 min on 16 vCPUs (AMD EPYC).", "Together these used 6.8 vCPU-hours."]}}